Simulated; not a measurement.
{"formula": "K2GeF6", "space_group": "P6_3mc", "property": "second-order optical susceptibility", "method": {"name": "r²SCAN perturbation theory to third order, for the electrons at low frequency with the ions held", "program": "The DFT code, with our own scripts for the figures over directions", "known_error": "In our tests on 17 crystals with gaps over 1.5 eV in r²SCAN, a main entry was typically 15% from the one measured with infrared light and at worst 3 times it, in NaNO₂, and small entries were far rougher."}, "notes": ["The response has local fields but no excitons, and keeps r²SCAN's own gap, which is about 7.3 eV on its k-mesh, though a mesh can miss the band edges.", "d is half of χ⁽²⁾, in Voigt's notation with x along a and z along c. Symmetry, and Kleinman's at low frequency, gives the entries that aren't listed, and all change sign in the inverted crystal.", "A powder's d is Kurtz and Perry's root mean square over orientations, which ignores phase matching. The largest d is a size, without its sign.", "Miller's ratio is the powder's d over the cube of the mean linear susceptibility.", "The remaining notes are on the crystal's structure and ground state.", "The gap of a halide in r²SCAN is typically 25 to 35% too narrow, by our tests."], "values": {"powder_d_pm_per_V": 0.07, "largest_d_with_pump_and_harmonic_polarised_alike_pm_per_V": 0.08, "light_polarised_for_that_d": "at θ = 53° from z, at any φ", "d_pm_per_V": {"d31": 0.07, "d33": 0.02}, "refractive_indices_for_light_polarised": {"across c": 1.412, "along c": 1.405}, "miller_ratio_pm_per_V": 0.072}, "measured": ["Measured on K2GeF6 (hexagonal): refractive index 1.383 (at 589 nm, in the basal plane).", "Measured on K2GeF6 (hexagonal): refractive index 1.381 (at 589 nm, along c).", "Measured on K2GeF6 (P-3m1): refractive index 1.383 (single crystal, at 589 nm, in the basal plane).", "Measured on K2GeF6 (P-3m1): refractive index 1.381 (single crystal, at 589 nm, along c)."], "structure": {"cell": {"a": 5.696, "c": 9.26}, "sites": [["K", "2a", 0, 0, 0], ["K", "2b", "1/3", "2/3", 0.2237], ["Ge", "2b", "1/3", "2/3", 0.8402], ["F", "6c", 0.1811, 0.8189, 0.7327], ["F", "6c", 0.4817, 0.5183, 0.9546]], "relaxed_in": "r²SCAN", "starting_structure": "a calculated one from the Materials Project"}, "ground_state": {"method": "r²SCAN", "program": "dft", "energy_above_hull_meV_per_atom": 0, "magnetic_order": "none"}, "run_times": {"this_property": ["r²SCAN DFPT Raman tensors and χ⁽²⁾ with their ground state (18 atoms, 18 k-points, 48-point k-mesh for the density and further k-points of its own for the field's response): 5 s on one H100 GPU."]}}